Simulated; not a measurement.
{"formula": "SmCo4B4", "space_group": "P4_2/n", "property": "vacancy", "of": {"defect": "Sm vacancy", "charge": 0}, "method": {"name": "r²SCAN supercell, relaxed in a fixed cell", "program": "our DFT code", "known_error": "In 25 pure metals the vacancy's energy was 0.3 eV from the measured one on average and up to 1.1 eV off; no alloy or metallic compound was checked, and of magnetic compounds only two oxides, whose O vacancies were 0.3 and 0.9 eV too high."}, "notes": ["It is in an antiferromagnetic supercell of 108 atoms that repeats every 9.9 Å.", "The 4f electrons of Sm are held in the core, so their moments are left out, and their number can't change beside a vacancy.", "In the compound the chemical potential of Sm is at most its element's, and wherever it is lower, the vacancy costs less by as much.", "The remaining notes are on the crystal's structure and ground state.", "Sm is calculated as trivalent, with its 4f electrons held in the core, so their moment and levels are left out. Its PAW file is pslibrary's, regenerated with an added f projector that was set by agreement with VASP."], "caution": "The crystal's structure or ground state is in some doubt; see the notes after the results.", "structure": {"origin_choice": 2, "cell": {"a": 6.981, "c": 3.768}, "sites": [["Sm", "2a", 0.25, 0.25, 0.25], ["Co", "8g", 0.1083, 0.6342, 0.1439], ["B", "8g", 0.0467, 0.9119, 0.1469]], "relaxed_in": "r²SCAN", "starting_structure": "a calculated one from the Materials Project"}, "values": {"formation_energy_with_its_atom_put_in_its_element_eV": 3.86, "the_same_with_no_atom_moved_eV": 4.4, "element_as": "rhombohedral Sm (space group R-3m)", "change_of_net_moment_without_4f_moments_muB": 0.0}, "ground_state": {"method": "r²SCAN", "program": "our DFT code", "energy_above_hull_meV_per_atom": 0, "magnetic_order_without_4f_moments": "antiferromagnetic", "kind_of_order_is_decided_in_this_method": false}, "notes_on_the_results": {"notes": ["Relaxing moves the nearest atoms: 12 B by between 0.15 Å inwards and 0.06 Å outwards; 8 Co by between 0.10 Å inwards and 0.01 Å outwards.", "A learned potential (PET-OMat) gave DFT its first guess, and found no other low minimum by pushing the atoms around this vacancy.", "The remaining notes are on the crystal's structure and ground state.", "One compound that might be among its lowest competing phases, Sm₁₁Co₄₀B₄₀ (from the Materials Project, space group P-42_1c, with 182 atoms in its primitive cell), went uncalculated, so the energy above the hull may be too low.", "Learned potentials relaxed some other structures of this formula and put them higher, and DFT didn't calculate them, so one may still be lower.", "The magnetic order is undecided, since the lowest states are too close to rank with confidence. DFT often gives a metal weak moments, outside its 4f shells, that the real one lacks, so this one's may not be real. In the real crystal, ordered 4f spins can induce such weak moments, and set their order."]}, "run_times": {"this_property": ["The learned potential PET-OMat, relaxations of a supercell with a vacancy (107 atoms, 1 defect position): 51 s on 16 vCPUs (AMD EPYC).", "Our DFT code, r²SCAN relaxation in a fixed cell, 2 runs (16 k-points, spin-polarised): 5.0 min (107 atoms, 4 steps) and 6.3 min (108 atoms, 5 steps) on 16 vCPUs (AMD EPYC).", "Our DFT code, r²SCAN single point, 3 runs (spin-polarised): from 23 s (36 atoms, 48 k-points) to 6.1 min (36 atoms, 432 k-points) on 16 vCPUs (AMD EPYC), summing to 11 min.", "Our DFT code, r²SCAN single point (107 atoms, 144 k-points, spin-polarised): 16 min on 32 vCPUs (Intel Xeon).", "Together these used 15 vCPU-hours.", "Its runs, timed or not, include those on the perfect crystal, but not any shared ones behind its element's energy."]}}